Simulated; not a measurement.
{"formula": "CaGa4O7", "space_group": "C2/c", "property": "point defect", "of": {"defect": "Ga on Ca's site"}, "method": {"name": "HSE06 supercell at one k-point, with the atoms held where r²SCAN left them after a search in PBEsol, and corrected for its size", "program": "VASP 6.6.1, with our DFT code for the band gap and the permittivities, and pydefect 0.10.1 for the correction"}, "notes": ["Charges from +1 to −1 were calculated, in a supercell of 96 atoms whose images lie 10.7 Å apart. There, at one mean-value k-point, away from Γ, VASP relaxed eleven defect structures with PBEsol, and then, with r²SCAN, the best at each charge that the defect held. A relaxation stops, often at its first step in the second functional, once it is predicted to gain under 4 meV more in the first or 8 meV in the second, and that gain is counted. One that runs out of steps may have up to 50 meV left. The size correction (after Kumagai and Oba) uses a static permittivity of 7.0 to 15.1 by axis.", "Only the nearest neighbours are listed, so longer bonds may be left out.", "The remaining notes are on the crystal's structure and ground state.", "The gap in r²SCAN is typically 20 to 30% too narrow, by our tests."], "caution": "Some of these results are doubtful; see the notes after them.", "values": {"host_band_gap_eV": 4.48, "stable_charges": null, "transition_levels": [{"charges": "+1/0", "above_valence_band_eV": null, "below_conduction_band_eV": null}, {"charges": "0/-1", "above_valence_band_eV": null, "below_conduction_band_eV": null}]}, "structure": {"cell": {"a": 13.113, "b": 9.119, "c": 5.617, "beta": 104.78}, "sites": [["Ca", "4e", 0, 0.2066, 0.25], ["Ga", "8f", 0.121, 0.4365, 0.7447], ["Ga", "8f", 0.16, 0.0852, 0.8134], ["O", "4e", 0, 0.464, 0.25], ["O", "8f", 0.1136, 0.25, 0.6355], ["O", "8f", 0.1141, 0.0659, 0.0935], ["O", "8f", 0.1929, 0.4384, 0.0801]], "relaxed_in": "r²SCAN", "starting_structure": "a measured one from the Crystallography Open Database"}, "ground_state": {"method": "r²SCAN", "program": "our DFT code", "energy_above_hull_meV_per_atom": 0, "magnetic_order": "none"}, "notes_on_the_results": {"notes": ["VASP then ran HSE06 on four of the defect's structures and on the perfect cell, with the atoms held. Those are the states that were stable in r²SCAN or might become so, and the hybrid hasn't tested any other charge. The valence-band top is the perfect cell's highest level, moved by r²SCAN's step from its k-point to the true top, and the gap of 4.5 eV is HSE06's by our DFT code.", "As the Fermi level rises through the gap, the defect's charge seems to go from +1 to 0, then −1. (+1/0) isn't settled: at a charge of 0, the study in r²SCAN, with self-interaction taken out, traps its electron, and the hybrid binds it less than that study does, and by under 0.6 eV if at all, on a structure from that study. Whatever that state's energy, the charges +1 and −1 cross 4.19 eV above the valence-band top and 0.29 eV below the conduction-band bottom, so the donor level is at least that deep. (0/−1) isn't settled: at a charge of 0, the study in r²SCAN, with self-interaction taken out, traps its electron, and the hybrid binds it less than that study does, and by under 0.6 eV if at all, on a structure from that study. The charge of −1 may not be stable at all, since the state at a charge of 0 may lie lower.", "Counting from the valence-band top, the study from r²SCAN's energies, in the same gap, has (+1/0) at 3.69 eV. That study's energy at a charge of 0 isn't plain r²SCAN's, whose self-interaction tends to spread a carrier. The trapped electron's energy is taken from its orbital, as calculated in the same structure without that carrier. Not all of that study's levels are settled.", "At a charge of +1, it has 5 O at 2.00 to 2.06 Å, where Ca had 5 O at 2.31 to 2.35 Å. At a charge of −1, it has 5 O at 2.27 to 2.32 Å, where Ca had 5 O at 2.31 to 2.35 Å.", "With self-interaction taken out, the study in r²SCAN traps an electron 0.79 eV from the conduction-band bottom, at a charge of 0. Methods can differ by half an eV or more on such a carrier, even on one structure.", "At a charge of −1 the extra electrons spread widely from each of the search's usual starting structures that settled in PBEsol, whose conduction band lies too low. So four distorted starting structures were relaxed again at a k-point where that band lies 0.74 eV higher. The lowest structure that kept those electrons localised was relaxed in r²SCAN at the usual k-point, and kept them there too.", "These further numbers aren't settled. A state at a charge of 0 isn't counted, since a carrier is bound less than in r²SCAN with its self-interaction taken out. If it is counted, then by HSE06's own states, at +1, 0 and −1, (+1/0) lies 0.37 eV below the conduction-band bottom, and (0/−1) lies 0.21 eV below the conduction-band bottom.", "No starting structure put a second electron into the first one's distortion, so a state with two may lie lower than any here, which would deepen its level or add one.", "HSE06 often makes so wide a gap too narrow, by a few tenths of an eV or, in the widest, by over 2 eV, so levels may lie further from one edge or both than is given, and one just inside the true gap may be missed."], "on_the_method": {"known_error": "This sort of defect wasn't checked systematically, but donors' levels deeper than 0.1 eV were 0.3 eV from measured ones on average, and anion vacancies' 0.5 eV."}}, "run_times": {"this_property": ["Our DFT code, r²SCAN single point (24 atoms, 32 k-points): 11 s on 4 vCPUs (Intel Xeon 6975P-C).", "Our DFT code, HSE06 single point with band energies (24 atoms, 24 k-points, bands at 1 k-point): 82 s on 16 vCPUs (AMD EPYC).", "Our DFT code, r²SCAN single point with band energies (24 atoms, 60 k-points, bands at 4 k-points): 18 s on 4 vCPUs (Intel Xeon 6975P-C).", "Our DFT code, r²SCAN DFPT Γ-point phonons, permittivity and Born charges with their ground state (24 atoms, 32 k-points, further k-points of its own for the field's response): 77 s on 16 vCPUs (AMD EPYC).", "pydefect, finite-size charge corrections, 16 runs: 2 to 4 s each on 4 vCPUs, summing to 37 s.", "Its runs, timed or not, include those on the perfect crystal, and the semilocal search for the defect's structures."]}}